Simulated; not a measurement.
{"formula": "EuOs2P2", "space_group": "I4/mmm", "property": "magnetic ordering temperature, exchange couplings and magnons", "method": {"name": "r²SCAN+U (U = 5.4 eV on Eu) linear response, with a classical Monte Carlo", "program": "The DFT code and UppASD 6.0.2"}, "notes": ["The spins are turned slightly, with all the electrons free to relax, and the energy is mapped on E = −Σ J e·e over pairs of unit vectors, so a positive J favours parallel spins.", "The Curie–Weiss temperature is much rougher than an ordering temperature, and can have the wrong sign where couplings compete.", "A coupling's neighbours are the number of such pairs that an atom of its first site has, on average.", "The values leave out spin–orbit coupling.", "The remaining notes are on the crystal's structure and ground state.", "A real form can lie above another if it is made at high pressure or temperature. DFT can also misrank two forms, as r²SCAN puts rutile above anatase, and hcp Co above bcc.", "r²SCAN puts Eu's filled 4f levels too high, which narrows the gap of a compound of divalent Eu or closes it, and its volume can be 5% too small.", "r²SCAN can choose the wrong magnetic order in a metal."], "caution": "The crystal's structure or ground state is in some doubt; see the notes after the results.", "structure": {"cell": {"a": 4.055, "c": 10.739}, "sites": [["Eu", "2a", 0, 0, 0], ["Os", "4d", 0, 0.5, 0.25], ["P", "4e", 0, 0, 0.3562]], "relaxed_in": "r²SCAN", "starting_structure": "a calculated one from the Materials Project"}, "values": {"curie_temperature_K": 32, "mean_field_temperature_K": 38, "curie_weiss_temperature_K": 38, "model_keeps_the_order": true, "magnon_bandwidth_meV": 3.5, "spin_wave_stiffness_meV_Å2": 14, "exchange_stiffness_pJ_per_m": 0.43, "mean_spins_with_what_they_induce_μB": {"Eu": 6.98}, "chief_couplings": [{"pair": "Eu–Eu", "distance_Å": 4.05, "neighbours": 4, "J_meV": 0.94}, {"pair": "Eu–Eu", "distance_Å": 5.73, "neighbours": 4, "J_meV": 0.47}, {"pair": "Eu–Eu", "distance_Å": 6.09, "neighbours": 8, "J_meV": 0.38}, {"pair": "Eu–Eu", "distance_Å": 8.11, "neighbours": 4, "J_meV": -0.17}, {"pair": "Eu–Eu", "distance_Å": 8.36, "neighbours": 16, "J_meV": 0.1}, {"pair": "Eu–Eu", "distance_Å": 11.65, "neighbours": 16, "J_meV": -0.04}]}, "ground_state": {"method": "r²SCAN", "program": "dft", "energy_above_hull_meV_per_atom": 8, "magnetic_order": "ferromagnetic"}, "notes_on_the_results": {"notes": ["Europium's couplings are weak, so they can be sensitive to the PAW data, to the U, and to the orbitals on which that acts, which here are orthogonalised pseudo-atomic ones.", "In this calculation it is a metal.", "All of one atom's couplings add up to: Eu +9.75 meV. The model fades them out between 12 and 24 Å, and each sum is of the faded ones, though the chief couplings are given whole.", "In the model this order is stable against every small turn, so no spiral, canting or other order lies lower.", "The magnons are from linear spin-wave theory without anisotropy. Their stiffness is the geometric mean of three principal values that run from 8.8 to 32 meV Å². The higher magnons would be broadened by the electrons' spin flips.", "The response is on a k-mesh of 1,125 points, with a smearing of 0.1 eV.", "A metal's distant couplings converge slowly. In our test on 142 metals of up to 16 atoms, by the force theorem, a k-mesh 1.5 times as fine, with the couplings faded out by 36 Å, changed the mean-field temperature by a median 1%. It changed those stiffnesses and magnon speeds that we would give as values by a median 3%, and one in ten by over 14%, and it reversed the order's stability against small turns in 9 of the metals.", "The remaining notes are on the crystal's structure and ground state.", "The crystal lies 8 meV per atom above another structure of this formula, one from our own calculations in space group Fddd."]}, "run_times": {"this_property": ["r²SCAN+U single point (5 atoms, 200 k-points, spin-polarised, light settings): 11 s on 4 vCPUs (AMD EPYC).", "r²SCAN+U single point with exchange couplings (5 atoms, 1,125 k-points, spin-polarised): 13 min on 4 vCPUs (Intel Xeon).", "UppASD, classical Heisenberg Monte Carlo temperature scan with the model's ground state and spin waves (1 spin and 336 couplings per cell, supercells of some thousands of spins): 4.8 min on 2 vCPUs (AMD EPYC).", "Together these used 64 vCPU-minutes."]}}